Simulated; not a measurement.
{"formula": "AgPF6", "space_group": "Fm-3m", "property": "point defect", "of": {"defect": "Ag vacancy"}, "method": {"name": "r²SCAN supercell at one k-point, searched from several starting structures in PBEsol, corrected for its size, and set against HSE06's band edges", "program": "VASP 6.6.1, with our DFT code for the band edges and the permittivity, and pydefect 0.10.1 for the correction"}, "notes": ["Charges from +1 to −1 were calculated, in a supercell of 48 atoms whose images lie 10.0 Å apart. There, at one mean-value k-point, away from Γ, VASP relaxed six defect structures with PBEsol, and then, with r²SCAN, the best at each charge that the defect held. A relaxation stops, often at its first step in the second functional, once it is predicted to gain under 4 meV more in the first or 8 meV in the second, and that gain is counted. One that runs out of steps may have up to 50 meV left. The size correction (after Kumagai and Oba) uses a static permittivity of 3.9.", "The remaining notes are on the crystal's structure and ground state.", "r²SCAN puts Cu's and Ag's filled d levels too high, so such a compound's gap is typically 1 to 2 eV too narrow, and can close."], "caution": "Some of these results are doubtful; see the notes after them.", "values": {"stable_charges": null, "transition_levels": null, "formation_energy_with_fermi_level_at_valence_band_top_eV": null, "formation_energy_with_fermi_level_in_mid_gap_eV": null}, "structure": {"cell": {"a": 8.142}, "sites": [["Ag", "4a", 0, 0, 0], ["P", "4b", 0.5, 0.5, 0.5], ["F", "24e", 0.3014, 0, 0]], "relaxed_in": "r²SCAN", "starting_structure": "a calculated one from the Materials Project"}, "ground_state": {"method": "r²SCAN", "program": "our DFT code", "energy_above_hull_meV_per_atom": 34, "magnetic_order": "none"}, "notes_on_the_results": {"notes": ["The band edges are HSE06's, by our DFT code, 5.5 eV apart. Aligned by the mean electrostatic potential, HSE06's valence-band top lies 1.17 eV below r²SCAN's, and its conduction-band bottom 0.53 eV above r²SCAN's, whose gap is 3.77 eV with the supercell's settings. Unless it is said below, a deep level stays put while those edges move, so its depth changes by that edge's shift.", "The defect's levels aren't settled, since at a charge of +1 the whole cell rearranged. Started from the same rearrangement, the perfect supercell falls by 0.11 eV in PBEsol, so at the search's rough settings the crystal itself isn't stable.", "The study goes on without counting those runs of the defect, so none of the numbers below is settled. That leaves no calculated state at a charge of +1, though one there may be stable. It may lie far lower, so any formation energy below may be far too high, and any charge beyond those that were calculated is a guess. As the Fermi level rises through the gap, the defect's charge goes from 0 to −1. (0/−1) lies 2.32 eV above the valence-band top and 3.14 eV below the conduction-band bottom: its hole traps itself on a single Ag (one with 6 F neighbours). That comes from the closed shell's own orbital, counted from the band edge, which avoids the self-interaction that spreads such a carrier. This level moves with that edge, so HSE06's shift is no part of its depth.", "At a charge of −1, its 6 nearest F (at first 2.45 Å away) move about 0.05 Å outwards. At a charge of 0 the defect has the trapped hole. 87% of its orbital is on one Ag. The Ag's 6 bonds to F, of 2.44 Å, shorten by between 0.03 and 0.30 Å.", "Formation energy, not settled: −0.93 eV with the Fermi level in mid-gap (−0.51 eV at the valence-band top and −3.66 eV at the conduction-band bottom), under the conditions of growth that favour the defect most, with a chemical potential, counted from the element at 0 K, of −1.16 eV for Ag, in equilibrium with solid PF₅ from the Materials Project and solid AgF₂ from the Materials Project. Under the conditions that favour it least, it costs 1.16 eV more. Where the energy is below zero, the defect would form until it had moved the Fermi level.", "At a charge of 0 the defect can capture an electron from the conduction-band bottom, which frees 3.14 eV. Its luminescence isn't settled, since its levels aren't, so these numbers are only for information. The atoms then move, by 6.5 amu^½ Å in mass-weighted distance, and give 1.54 eV to phonons, so the emission peaks at 1.60 eV. Of that relaxation, 0.60 eV is the correction for the cell's size, mostly for the ions' polarisation beyond it. The motion and its forces are only those within the cell. By the forces that set off that motion, the phonons' mean energy is 66 meV, and so the Huang–Rhys factor is 24. That makes the band 0.75 eV wide at half its height in the cold, and 0.81 eV at 300 K. The two states' parabolas cross 0.42 eV up, which is the classical barrier to capture without light. Any error in HSE06's gap passes into these energies.", "At a charge of +1 at least one starting structure didn't settle, or rearranged the whole cell, and is left out.", "These further numbers aren't settled. A state at a charge of +1 isn't counted, since the whole cell rearranged. If it is counted, then by r²SCAN's own states, at +1 and −1, without the trapped one, the uncounted state at a charge of +1 misses being stable by 0.89 eV. A rearranged cell's energy may include the 0.11 eV that the perfect supercell gains too.", "The remaining notes are on the crystal's structure and ground state.", "The crystal lies 34 meV per atom above another structure of this formula, one from Alexandria in space group R-3."], "on_the_method": {"known_error": "This sort of defect wasn't checked systematically, but donors' levels deeper than 0.1 eV were 0.4 eV from measured ones on average, and anion vacancies' 0.6 eV; formation energies were 0.5 eV off for Schottky and Frenkel pairs, nearly all in halides, and a like calculation of neutral oxygen vacancies was 0.8 eV off."}}, "run_times": {"this_property": ["Our DFT code, r²SCAN single point (8 atoms, 4×4×4 k-mesh): 4 s on 4 vCPUs (AMD EPYC).", "Our DFT code, HSE06 single point (8 atoms, 4×4×4 k-mesh): 6 s on 16 vCPUs (AMD EPYC).", "Our DFT code, r²SCAN single point with band energies (8 atoms, 5×5×5 k-mesh, bands at 4 k-points): 5 s on 4 vCPUs (AMD EPYC).", "Our DFT code, r²SCAN DFPT Γ-point phonons, permittivity and Born charges with their ground state (8 atoms, 4×4×4 k-mesh, further k-points of its own for the field's response): 26 s on 4 vCPUs (AMD EPYC).", "pydefect, finite-size charge corrections, 10 runs: 2 to 4 s each on 4 vCPUs, summing to 22 s.", "Its runs, timed or not, include those on the perfect crystal, and any on an element, but not those behind its hull of competing phases."]}}